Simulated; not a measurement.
{"formula": "Y2TaRu3", "space_group": "Cmmm", "property": "Mössbauer parameters", "of": {"nucleus": "99Ru"}, "method": {"name": "r²SCAN", "program": "dft", "known_error": "In our tests its isomer shifts missed 11 measured ones by 0.06 mm/s on average, of a range of 1.9."}, "notes": ["The parameters are for atoms at rest. Velocities are for the γ ray of 89.4 keV. The coupling is eQVzz, for the excited level's tabulated quadrupole moment Q of +231 mb (Stone, IAEA, INDC(NDS)-0833, 2021). A site's number counts its element's sites in the structure's order.", "The isomer shift is against Ru metal, from the density at the nucleus by a straight line that is fitted to the measured shifts of 11 sites. Four of those are complex ions, which we calculated in salts of our own choice. We haven't compared this nucleus's calculated couplings with measured ones.", "Spin–orbit coupling is left out, which can move the gradients at and beside Ta. In our tests it moved some heavy elements' by next to nothing, and Bi's in Bi₂Se₃ by over half."], "values": {"sites": {"Ru1": {"isomer_shift_mm_per_s": -0.14, "quadrupole_coupling_mm_per_s": 0.19, "Vzz_1e21_V_per_m2": 2.45, "asymmetry": 0.59, "Vzz_axis": "along a"}, "Ru2": {"isomer_shift_mm_per_s": -0.11, "quadrupole_coupling_mm_per_s": -0.18, "Vzz_1e21_V_per_m2": -2.35, "asymmetry": 0.36, "Vzz_axis": "along a"}}, "mean_isomer_shift_mm_per_s": -0.12}, "structure": {"cell": {"a": 4.65, "b": 13.951, "c": 6.72}, "sites": [["Y", "2a", 0, 0, 0], ["Y", "2d", 0, 0, 0.5], ["Y", "4i", 0, 0.3341, 0], ["Ta", "4j", 0, 0.3315, 0.5], ["Ru", "4l", 0, 0.5, 0.27], ["Ru", "8n", 0, 0.1738, 0.2767]], "relaxed_in": "r²SCAN", "starting_structure": "a guess, made by putting other elements into another crystal's structure, and relaxing or resizing it with learned potentials"}, "ground_state": {"method": "r²SCAN", "program": "dft", "energy_above_hull_meV_per_atom": 0, "magnetic_order": "none"}, "notes_on_the_results": {"notes": ["At Ru1, a coarser mesh of k-points changes the quadrupole coupling by 0.01 mm/s.", "By Löwdin's projections, Ru1's d orbitals hold 7.50 electrons, and dxy + dx²−y² − (dxz + dyz)/2 − dz² is −0.07, with z along the axis of Vzz; Ru2's d orbitals hold 7.44 electrons, and dxy + dx²−y² − (dxz + dyz)/2 − dz² is +0.04, with z along the axis of Vzz. These counts move charge from anions to cations, so they compare only between sites with like neighbours, and to about 0.03 electron. A positive imbalance makes Vzz more positive, but uneven p orbitals, which aren't counted, often outweigh it."]}, "run_times": {"this_property": ["r²SCAN single point with electric field gradients, 2 runs (12 atoms): 10 s (432 k-points) and 19 s (900 k-points) on 16 vCPUs (AMD EPYC).", "r²SCAN single point (12 atoms, 432 k-points): 18 s on 16 vCPUs (AMD EPYC).", "Together these used 13 vCPU-minutes."]}}